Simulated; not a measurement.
{"formula": "Y3Ag2", "space_group": "P4/mmm", "property": "magnetic ground state among collinear orders", "method": {"name": "r²SCAN", "program": "dft", "known_error": "On metals with no moment on V to Ni or in an f shell in our tests, it told rightly whether a magnet has a net moment or is an antiferromagnet in 4 of 7, gave moments to 7 of 18 that have no magnetic order, and made weak magnets' moments several times too large. Its competing phases and elements may have used any of our builds. Put on one zero, their energies agreed within 0.13 meV per atom in nine of ten, but about one magnetic run in fifty ended in another state."}, "notes": ["The moments are spins alone, and a site's is that within a sphere whose radius is about 0.4 of its atom's shortest bond.", "A label such as Y2 counts that element's sites, in the structure's order.", "r²SCAN can give a metal moments that are too large, or that the real one lacks, and can choose the wrong order."], "caution": "Some of these results are doubtful; see the notes after them.", "values": {"magnetic_order": "antiferromagnetic", "kind_of_order_is_decided_in_this_method": true, "net_moment_μB_per_formula_unit": 0.0, "site_moments_μB": {"Y2": [0.6, -0.6], "Y4": [0.2, -0.2]}, "list_of_orders": [{"order": "the ground state's order (spins opposed in all of the Y2–Y2 pairs at 19.69 Å)", "energy_meV_per_magnetic_atom": -17.0}, {"order": "parallel spins", "energy_meV_per_magnetic_atom": 0}, {"order": "no moments", "energy_meV_per_magnetic_atom": 67}]}, "structure": {"cell": {"a": 3.623, "c": 19.75}, "sites": [["Y", "1a", 0, 0, 0], ["Y", "1d", 0.5, 0.5, 0.5], ["Y", "2g", 0, 0, 0.1841], ["Y", "2g", 0, 0, 0.3678], ["Ag", "2h", 0.5, 0.5, 0.0911], ["Ag", "2h", 0.5, 0.5, 0.2776]], "relaxed_in": "r²SCAN", "starting_structure": "a calculated one from the Alexandria database"}, "ground_state": {"method": "r²SCAN", "program": "dft", "energy_above_hull_meV_per_atom": 20}, "notes_on_the_results": {"notes": ["By their coarse meshes of k-points, the list's energies can be several meV off.", "Learned potentials relaxed some other structures of this formula and put them higher, and DFT didn't calculate them, so one may still be lower.", "Spins are parallel out to 19.51 Å, and opposed in all of the Y2–Y2 pairs at 19.75 Å and in all at 20.08 Å. That leaves out the Y atoms with smaller moments. The spins form alternating (001) layers, 19.8 Å apart.", "This is the lowest state found from seven collinear starts. The list's distances and energies, per magnetic atom, are from rougher runs with fewer k-points, on the structure relaxed from parallel spins. With the two compared states relaxed and with the full k-points, this state lies 8.8 meV per magnetic atom below parallel spins. The atoms that count as magnetic here are 1/6 of the Y."]}}